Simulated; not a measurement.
{"formula": "Sr2TiPd3As4", "space_group": "P-4m2", "property": "magnetic ground state among collinear orders", "method": {"name": "r²SCAN", "program": "dft", "known_error": "On metals with no moment on V to Ni or in an f shell in our tests, it told rightly whether a magnet has a net moment or is an antiferromagnet in 4 of 7, gave moments to 7 of 18 that have no magnetic order, and made weak magnets' moments several times too large. Its competing phases and elements may have used any of our builds. Put on one zero, their energies agreed within 0.13 meV per atom in nine of ten, but about one magnetic run in fifty ended in another state."}, "notes": ["The moments are spins alone, and a site's is that within a sphere whose radius is about 0.4 of its atom's shortest bond."], "caution": "Some of these results are doubtful; see the notes after them.", "structure": {"cell": {"a": 4.37, "c": 10.604}, "sites": [["Sr", "2g", 0, 0.5, 0.2653], ["Ti", "1a", 0, 0, 0], ["Pd", "1b", 0.5, 0.5, 0], ["Pd", "2g", 0, 0.5, 0.6223], ["As", "1c", 0.5, 0.5, 0.5], ["As", "1d", 0, 0, 0.5], ["As", "2g", 0, 0.5, 0.8681]], "relaxed_in": "r²SCAN", "starting_structure": "a calculated one from the Alexandria database"}, "values": {"magnetic_order": "antiferromagnetic", "kind_of_order_is_decided_in_this_method": false, "net_moment_μB_per_formula_unit": 0.0, "site_moments_μB": {"Ti": [0.31, -0.31]}, "list_of_orders": [{"order": "the ground state's order (spins opposed in all of the Ti–Ti pairs at 10.60 Å)", "energy_meV_per_magnetic_atom": -1.2}, {"order": "parallel spins", "energy_meV_per_magnetic_atom": 0}, {"order": "no moments", "energy_meV_per_magnetic_atom": 11.3}]}, "ground_state": {"method": "r²SCAN", "program": "dft", "energy_above_hull_meV_per_atom": 57}, "notes_on_the_results": {"notes": ["By their coarse meshes of k-points, the list's energies can be several meV off.", "The magnetic order is undecided, since the lowest states are too close to rank with confidence. The values are for one of them. Spins are parallel out to 9.77 Å, and opposed in all of the Ti–Ti pairs at 10.60 Å and in all at 11.47 Å. The spins form alternating (001) layers, 10.6 Å apart. DFT often gives a metal weak moments that the real one lacks, so this one's may not be real.", "This is the lowest state found from seven collinear starts. The list's distances and energies, per Ti, are from rougher runs with fewer k-points, on the structure relaxed from parallel spins. With the full k-points, and relaxed only where that promised a gain, this state lies 1.2 meV per Ti below parallel spins. Relaxing this order promised next to no gain, so its structure is the one to which the parallel start relaxed."]}}